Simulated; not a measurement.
{"formula": "C11H18BNO5", "space_group": "P2_1", "property": "relaxed structure and formation energy", "method": {"name": "r²SCAN+rVV10", "program": "dft", "known_error": "On molecular and organic crystals with hydrogen in our tests, none with a Hubbard U, it put 14 formation energies 0.1 eV per atom below their measured enthalpies, and made volumes 5% too small, on average. Its competing phases and elements may have used any of our builds. Put on one zero, their energies agreed within 0.13 meV per atom in nine of ten, but about one magnetic run in fifty ended in another state."}, "notes": ["The hull is built from a list of measured and predicted phases of these elements, in the same method. Most of those were relaxed by a learned potential and then loosely by DFT, which in a few left the potential's cell as it was.", "The formation energy leaves out zero-point energy, which matters with so much hydrogen, and in our tests those of compounds rich in N–H bonds lay 0.06 to 0.19 eV per atom below their measured enthalpies.", "The cohesive energy is relative to free atoms, and not to free molecules.", "An organic compound can lie far above the hull and still keep, since its bonds change only over high barriers.", "The groups are judged by their atoms' distances, and leave out bonds to metals.", "A label such as C1 counts that element's sites, in the structure's order.", "The formation energy is relative to graphite, H₂ molecules, α-rhombohedral B, O₂ molecules and N₂ molecules.", "Our list of phases has no other structure of this formula, so none was compared.", "In a crystal of molecules, the gap in r²SCAN+rVV10 was typically 35 to 45% narrower than by G₀W₀ in our tests."], "values": {"formation_energy_eV_per_atom": -0.485, "energy_above_hull_meV_per_atom": 129, "cohesive_energy_eV_per_atom": 4.71, "band_gap_eV": 4.25, "gap_is_direct": false, "least_direct_gap_eV": 4.33, "density_g_per_cm3": 1.4, "volume_Å3_per_atom": 8.41, "magnetic_order": "none", "covalent_groups_of_non_metals_per_formula_unit": {"C5H9NO2": 1, "C6H7BO2": 1, "H2O": 1}, "dimensions_of_bonding": 0, "is_polar": true, "nearest_neighbours_Å": {"H–O": 0.98, "H–N": 1.03, "C–H": 1.08, "C–O": 1.26, "B–O": 1.37, "C–C": 1.39}, "neighbours": {"C1": "1 H at 1.09 Å, 1 N at 1.50 Å and 2 C at 1.52 and 1.55 Å", "C2 and C3": "2 H at 1.09 Å (109° apart) and 2 C at 1.52 to 1.55 Å (C–C–C 103 to 104°)", "C4": "2 O at 1.26 Å (125° apart) and 1 C at 1.52 Å", "C5, C7, C8, C9 and C11": "1 H at 1.08 to 1.09 Å and 2 C at 1.39 to 1.40 Å (C–C–C 120 to 121°)", "C6": "2 H at 1.09 Å (109° apart), 1 N at 1.50 Å and 1 C at 1.52 Å (N–C–C 103°)", "C10": "2 C at 1.40 Å (118° apart) and 1 B at 1.57 Å", "H1, H3, H4, H5, H6, H7, H8, H10, H12, H13, H15 and H16": "1 C at 1.08 to 1.09 Å", "H2": "1 N at 1.04 Å, facing 1 O at 1.75 Å (N–H···O 165°)", "H9": "1 N at 1.03 Å, facing 1 O at 2.02 Å (N–H···O 135°)", "H11, H14 and H17": "1 O at 0.98 to 0.99 Å, facing 1 O at 1.73 to 1.74 Å (O–H···O 156 to 175°)", "H18": "1 O at 0.98 Å, facing 1 O at 1.75 Å (O–H···O 165°)", "B": "2 O at 1.37 Å (124° apart) and 1 C at 1.57 Å", "O1 and O2": "1 C at 1.26 Å", "O3 and O5": "1 H at 0.98 Å and 1 B at 1.37 Å", "O4": "2 H at 0.98 and 0.99 Å (107° apart)", "N": "2 H at 1.03 and 1.04 Å (104° apart) and 2 C at 1.50 Å (C–N–C 108°)"}, "lowest_mixture_of_other_formulas": [{"formula": "CH4", "space_group": "I-43m", "share_of_atoms": 0.278, "formation_energy_eV_per_atom": -0.258, "structure_is_from": "the Materials Project"}, {"formula": "C", "share_of_atoms": 0.25}, {"formula": "(NH4)2B4O5(OH)4·2H2O", "space_group": "P2_1", "share_of_atoms": 0.229, "formation_energy_eV_per_atom": -1.398}, {"formula": "H2O", "space_group": "R-3", "share_of_atoms": 0.146, "formation_energy_eV_per_atom": -1.067, "structure_is_from": "the Materials Project"}, {"formula": "NH3·H2O", "space_group": "Pbca", "share_of_atoms": 0.097, "formation_energy_eV_per_atom": -0.675}], "energy_above_that_mixture_meV_per_atom": 129}, "structure": {"cell": {"a": 7.394, "b": 5.794, "c": 14.564, "beta": 103.79}, "sites": [["C", "2a", 0.0076, 0, 0.3676], ["C", "2a", -0.0073, 0.4495, 0.7366], ["C", "2a", 0.0719, 0.1755, 0.2273], ["C", "2a", 0.0864, 0.7976, 0.4308], ["C", "2a", 0.1802, 0.4385, 0.0091], ["C", "2a", 0.215, 0.2636, 0.3127], ["C", "2a", 0.2376, 0.2226, 0.985], ["C", "2a", 0.2763, 0.5465, 0.0916], ["C", "2a", 0.3908, 0.1153, 0.0435], ["C", "2a", 0.4331, 0.4437, 0.1507], ["C", "2a", 0.4875, 0.2262, 0.1251], ["H", "2a", 0.0441, 0.797, 0.7925], ["H", "2a", 0.0527, 0.3516, 0.4065], ["H", "2a", 0.1077, 0.8131, 0.2597], ["H", "2a", 0.0602, 0.5223, 0.9642], ["H", "2a", 0.1341, 0.1505, 0.1674], ["H", "2a", 0.1313, 0.5423, 0.6242], ["H", "2a", 0.13, 0.3938, 0.7761], ["H", "2a", 0.1626, 0.1367, 0.9209], ["H", "2a", 0.2277, 0.1853, 0.4555], ["H", "2a", 0.2441, 0.4479, 0.3129], ["H", "2a", 0.2221, 0.0456, 0.6542], ["H", "2a", 0.2311, 0.7148, 0.1103], ["H", "2a", 0.3453, 0.1675, 0.3232], ["H", "2a", 0.3487, 0.5481, 0.5247], ["H", "2a", 0.4353, -0.0528, 0.0251], ["H", "2a", 0.3929, 0.6422, 0.8295], ["H", "2a", 0.4616, 0.3169, 0.6648], ["H", "2a", 0.4732, 0.8911, 0.4657], ["B", "2a", 0.4559, 0.0635, 0.7567], ["O", "2a", 0.0211, 0.1281, 0.5713], ["O", "2a", 0.2524, 0.8064, 0.4778], ["O", "2a", 0.2952, 0.96, 0.7085], ["O", "2a", 0.4019, 0.3954, 0.5459], ["O", "2a", 0.4738, 0.7617, 0.2721], ["N", "2a", 0.1283, 0.2092, 0.3934]], "relaxed_in": "r²SCAN+rVV10", "before_relaxation": {"source": "a measured one from the Crystallography Open Database", "space_group": "P2_1", "cell": {"a": 7.686, "b": 5.846, "c": 14.933, "beta": 103.95}, "sites": [["C", "2a", 0.0031, 0, 0.3689], ["C", "2a", 0.0124, 0.4628, 0.7344], ["C", "2a", 0.0614, 0.1772, 0.2323], ["C", "2a", 0.0824, 0.7951, 0.4265], ["C", "2a", 0.1919, 0.4816, 0.0192], ["C", "2a", 0.2017, 0.2556, 0.3129], ["C", "2a", 0.2393, 0.2739, 0.9897], ["C", "2a", 0.2874, 0.5718, 0.1015], ["C", "2a", 0.3807, 0.1562, 0.042], ["C", "2a", 0.4336, 0.4561, 0.1563], ["C", "2a", 0.4764, 0.2457, 0.1243], ["H", "2a", 0.0316, 0.7919, 0.7859], ["H", "2a", 0.054, 0.3163, 0.399], ["H", "2a", 0.0565, 0.8301, 0.2558], ["H", "2a", 0.095, 0.5615, 0.9835], ["H", "2a", 0.1124, 0.1444, 0.1803], ["H", "2a", 0.1153, 0.5348, 0.6208], ["H", "2a", 0.1366, 0.44, 0.7669], ["H", "2a", 0.1749, 0.2133, 0.934], ["H", "2a", 0.209, 0.1963, 0.442], ["H", "2a", 0.2244, 0.4181, 0.3089], ["H", "2a", 0.247, 0.0263, 0.661], ["H", "2a", 0.2539, 0.7127, 0.1209], ["H", "2a", 0.3129, 0.1726, 0.3176], ["H", "2a", 0.358, 0.5223, 0.52], ["H", "2a", 0.4126, 0.0151, 0.022], ["H", "2a", 0.4277, 0.6631, 0.8406], ["H", "2a", 0.461, 0.2923, 0.6662], ["H", "2a", 0.492, 0.9113, 0.469], ["B", "2a", 0.4568, 0.062, 0.7511], ["O", "2a", 0.0196, 0.1273, 0.5773], ["O", "2a", 0.2415, 0.8053, 0.471], ["O", "2a", 0.3071, 0.9535, 0.7066], ["O", "2a", 0.4046, 0.3953, 0.5387], ["O", "2a", 0.483, 0.753, 0.2805], ["N", "2a", 0.123, 0.2039, 0.3931]]}}, "measured": ["Measured at an unlisted temperature: a = 7.686 Å, b = 5.846 Å, c = 14.933 Å and β = 103.95° (CrystEngComm, 2015; COD 7219132). The relaxed volume is 7.0% smaller. In the measured cell, the relaxed fractional coordinates put every atom but H within 0.26 Å of its measured place, and every H within 0.44 Å. A measured place of H is often rough, above all where it was found with X-rays, which hardly see H and put it too near the atom that it is bonded to. One B atom's 2 nearest O in the measured crystal lie at a mean of 1.34 Å, and in the relaxed one the same atoms lie at a mean of 1.37 Å. Either the calculation or the measurement may be at fault, since published coordinates are often much less sure than the cell."], "notes_on_the_results": {"notes": ["DFT reaches this structure both by itself and after a learned potential has taken the relaxation's first steps. No distortion of lower symmetry was looked for, except any that an order of spins or orbitals brings, so the crystal may be unstable against one.", "Its volume ends 7% smaller than in the measured structure from which it began. The calculation leaves out thermal and zero-point expansion.", "The strongest bonds, judged by their lengths, form separate C₅H₉O₂N, C₆H₇BO₂ and H₂O groups, and the shortest contact between those is H–O at 1.73 Å. Between atoms other than H it is O–O at 2.67 Å.", "No moments survive from a start with parallel spins.", "The band gap is indirect, from a point near k = (0, 0.34, 0.13) to the zone-boundary point k = (0.5, 0, 0). The least direct gap lies at the zone-boundary point k = (0.5, 0, 0). Here k is in the reciprocal axes of the conventional cell."]}, "run_times": {"relaxation_and_ground_state": ["The learned potential PET-MAD, first guess at the structure, which DFT may not use (72 atoms): 51 s on 4 vCPUs (AMD EPYC).", "r²SCAN+rVV10 single point, 2 runs (72 atoms, 18 k-points, spin-polarised): 21 s each on 16 vCPUs (AMD EPYC).", "r²SCAN+rVV10 relaxation, 4 runs (72 atoms): from 16 s (12 k-points, 5 steps) to 69 s (12 k-points, 12 steps) on 16 vCPUs, summing to 2.5 min.", "r²SCAN+rVV10 single point with band energies, 3 runs (72 atoms, 18 k-points): from 22 s (bands at 26 k-points) to 59 s (bands at 89 k-points) on 16 vCPUs (AMD EPYC), summing to 1.9 min.", "Together these used 86 vCPU-minutes."]}}